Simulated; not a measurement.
{"subject": "A step of wet etching: the Ga–N bond of Ga(OH)₂(H₂O)–NHGa(OH)₂(H₂O), attacked in water by HO₂⁻, keeping its O–O bond, with 3 further water molecules", "context": "The cluster is a free molecule that stands for one site of GaN, with no lattice to hold it. A metal starts with at most four neighbours here, fewer than it has in many solids, and so may react far more easily than its film. Its levels include its uptake of water, which is taken to be fast, so they aren't like for like with a nonmetal's. It can take up only the case's own few waters, which it shares with any second metal, so it may still have too few. The etchant is met in the SC-1 clean. Clusters and etchants are crossed systematically, so this needn't be a workable etch, and one step's rate isn't a film's etch rate.", "cluster_smiles": "[OH][Ga]([OH])(<-[OH2])[NH:2][Ga:1]([OH])([OH])<-[OH2]", "etchant_smiles": "[O-:3]O", "numbered_atoms": "1 is the centre, 2 leaves it, and 3 or an atom like it attacks. Protons on N, O, S and halogens are free to move, so the names are of the starting forms.", "total_charge": -1, "method": {"search": "A learned potential (OrbMol-v2), with a correction for the solvent that we fitted to DFT, searched at random for the complexes, intermediates and saddles, with protons passing directly or by way of the other molecules. It kept only paths on which the named etchant breaks the named bond, though a water may bind the centre too, and which leave the cluster's other bonds whole. So an attack by another of the molecules, on another bond or on a capping group may be faster. It also left out structures with a further bridge to a metal, which can be much lower. Most of that search ran on a quicker network that we taught to copy the potential, which then refined the lowest. A second search tried more of the waters on each metal, and other ways of sharing them and their protons, at the minima and saddles of the likelier paths, and a third did so again at those that then seemed to decide the barrier. DFT converged those that seemed clearly lower, and ωB97M-V chose among them. B3LYP-D4 binds each of a metal's ligands about 10 kJ/mol more weakly than ωB97M-V. That, and its liking for H₃O⁺, were then allowed for in choosing those forms, the paths and the side wells. All structures are closed shells, so no path by way of radicals, or of the solid's own electrons and holes, was searched.", "structures_and_vibrations": "B3LYP-D4 in PySCF, in a C-PCM continuum of water with SMD's radii (but at least 2 Å for metals), then converged the lowest candidates, followed each saddle downhill to both its ends by relaxations in short steps, and gave the vibrations, by differences of its forces. Its basis is def2-SVP on H to F, and def2-TZVP on heavier atoms without the main groups' f functions, with diffuse functions on N, chalcogens and halogens. Every structure, vibration and energy here is from DFT or beyond. ", "energies": "Final energies are single points by PySCF, in the def2-TZVPD basis with density fitting, in SMD's continuum of water at 25 °C, with SMD18's radii for Br and I and at least 2 Å for each metal. Elements past Kr have def2's scalar-relativistic core potentials, and there is no other relativity, no spin–orbit coupling and no counterpoise correction. The second continuum is C-PCM, with 1.2 times the van der Waals radii (1.32 Å for H, and at least 2.4 Å for metals) and no surface tensions. The values in a vacuum are on the same structures. There most ions with two or more negative charges don't bind their last electrons, which only the basis holds in. CCSD(T) is a composite estimate of its basis limit in a vacuum, with ωB97M-V's solvation energy added: Hartree–Fock in quadruple zeta, MP2's correlation extrapolated from triple and quadruple zeta (both by PySCF), and Psi4's DLPNO-CCSD(T) less its local MP2 in triple zeta, with its normal cut-offs, but for a tight one on pairs and looser ones on triples. The bases are jun-cc-pV(n+d)Z for H, B to F and Al to Cl, cc-pwCVnZ for the d block, and aug-cc-pwCVnZ less its highest diffuse shell for the heavier p block, with core potentials from Cu on. The d block's outer cores and the heavier p block's d shells are correlated, and other cores are frozen. On 14 small reactions of ours, the local approximation was 0.014 eV (0.6% of their mean size) from canonical CCSD(T) on average, and at most 0.04 eV (3%), and bound every complex a little too weakly.", "charges_and_bond_orders": "Charges, Wiberg's bond orders (both in intrinsic atomic orbitals) and frontier levels are ωB97M-V's in SMD. Atoms are numbered by their lines in that point's own structure, and angles are in degrees.", "free_energies": "A free energy adds to each method's energy the zero-point and thermal terms of a rigid rotor and harmonic oscillator, with Grimme's free-rotor entropy for soft modes, at 1 mol/L. Each state is the lowest arrangement that was found for it, with no symmetry number or entropy of conformers, so values are for one bond. Changes of conformer and of hydrogen bonds, the moves of protons away from an intermediate's centre or within the reactants' and products' complexes, and a metal's uptake of water are all taken to be fast.", "barriers_and_rates": "The barrier is the largest rise in free energy along the path, from the separate reactants, their complex, or any intermediate that is reached before that rise's top. B3LYP-D4, with estimated thermal terms, judges which minima off the path are so reached. But where such a minimum seemed deep enough to raise the barrier, and its way in lay within about 30 kJ/mol of that top, ωB97M-V at 25 °C settles it for all methods. Every method's barrier is along the path that is lowest by ωB97M-V, which needn't be its own lowest. Rates are Eyring's, with no tunnelling or recrossing. The continuum is that of pure water at 25 °C at every temperature, which is a rough stand-in for a hot or concentrated bath, and its own entropy is counted in the energy. Bringing molecules together costs a gas's entropy here, so a barrier from the separate reactants probably grows too fast with temperature, by roughly 15 kJ/mol in 100 K, and these rates give no reliable activation energy."}, "known_errors": "These calculations missed their check against measurements, in every method. On 31 measured rates of molecules in water, ωB97M-V's barriers are 13 kJ/mol (17%) off on average, which is over a hundredfold in rate. It orders 49 of 53 clearly different pairs of molecules' rates rightly, but its differences are about as far off as the measured ones are large. Against 19 etch rates of Si, Ge and their compounds, each taken as one site's barrier, it's 27 kJ/mol (30%) off, and orders only 16 of 21 clear pairs rightly, so it doesn't predict selectivities. Its 22 activation energies are 30 kJ/mol (51%) too low on average. No molecule tested an oxidation, fluoride's attack on Si, or any bond of Si or Ge but Si–O, and nothing tested HfO₂, ZrO₂, a low-k film or any III–V compound but AlN. For metals, ωB97M-V's barriers are 15 kJ/mol (29%) too low on average for eight exchanges on dissolved Al and Ga. Against nine etch rates of metals' oxides they are 44 (54%) too low, and order only 8 of 14 clear pairs rightly. In our own tests, three new searches in place of the one, with an earlier and less thorough way of following them up, moved 102 barriers by 4 kJ/mol (6%) on average, 13 of them by over 10, and by at most 26. Converging and vibrating the structures again in a triple-zeta basis on every atom moved 21 smaller cases' barriers by 1.2 kJ/mol (1.4%) on average, and by at most 4. The forces leave out the grid's response. Adding it, on a finer grid, moved 34 structures' free energies by 0.3 kJ/mol on average (0.4% of a typical barrier), and by at most 3.", "separate_reactants": {"about": "The zero of every level is the cluster alone at 1 mol/L, and the etchant together with its waters at 1 mol/L, each in the continuum. The cluster's form has NH₂(Ga)(Ga) and OH(Ga) in place of the named form's NH(Ga)(Ga) and OH₂(Ga), since none was found that is clearly lower by ωB97M-V. Its metal has taken up no more water there, so the other levels include any that it then binds. The etchant's waters are arranged as in a further search, for forms with fewer hydrogen bonds, whose softer vibrations lower the free energy. ", "cluster": {"centre": "Ga6", "centre's_charge": 1.39, "centre's_neighbours": [{"atoms": "Ga6–N5", "group": "NH₂(Ga), which leaves", "length_ang": 1.963, "bond_order": 0.54, "charge": -0.96, "hydrogen_bonds_accepted": 0}, {"atoms": "Ga6–O7", "group": "OH₂", "length_ang": 1.975, "bond_order": 0.42, "charge": -0.71, "hydrogen_bonds_accepted": 0, "angle_from_the_leaving_atom": 96}, {"atoms": "Ga6–O8", "group": "OH", "length_ang": 1.833, "bond_order": 0.71, "charge": -0.95, "hydrogen_bonds_accepted": 0, "angle_from_the_leaving_atom": 109}, {"atoms": "Ga6–O9", "group": "OH", "length_ang": 1.825, "bond_order": 0.74, "charge": -0.92, "hydrogen_bonds_accepted": 0, "angle_from_the_leaving_atom": 119}], "highest_filled_eV": -10.765, "lowest_empty_eV": 0.337}, "etchant_with_its_waters": {"molecules": "HO₂⁻ + 3 H₂O", "highest_filled_eV": -8.871, "imaginary_modes_counted_as_real_per_cm": ["54i"]}}, "mechanism": "binding first: the metal takes a new group, beside its waters or in place of one, and the bond breaks afterwards", "lowest_path_found": [{"point": "the reactants' complex", "molecules": "Ga₂H₈NO₆⁻ + H₂O₂ + 3 H₂O", "free_energy_at_25_C_kJ_per_mol": {"ωB97M-V": -40.9, "PBE0-D3(BJ)": -43.8, "r²SCAN-D4": -44.1, "LC-ωPBE-D3(BJ)": -37.3, "ωB97M-V in C-PCM": -53.7}, "energy_without_thermal_terms_by_ωB97M-V_kJ_per_mol": -131.5, "centre": "Ga6", "centre's_charge": 1.34, "centre's_neighbours": [{"atoms": "Ga6–N5", "group": "NH₂(Ga), which leaves", "length_ang": 1.976, "bond_order": 0.51, "charge": -0.96, "hydrogen_bonds_accepted": 0}, {"atoms": "Ga6–O7", "group": "OH", "length_ang": 1.855, "bond_order": 0.66, "charge": -0.89, "hydrogen_bonds_accepted": 1, "angle_from_the_leaving_atom": 112}, {"atoms": "Ga6–O8", "group": "OH", "length_ang": 1.855, "bond_order": 0.65, "charge": -0.91, "hydrogen_bonds_accepted": 1, "angle_from_the_leaving_atom": 109}, {"atoms": "Ga6–O9", "group": "OH", "length_ang": 1.869, "bond_order": 0.63, "charge": -0.87, "hydrogen_bonds_accepted": 1, "angle_from_the_leaving_atom": 102}]}, {"point": "saddle 1", "what": "Between the two ends of its descents, Ga6–O10 forms and H17 moves from O10 to O4.", "unstable_mode_per_cm": "618i", "that_mode_mostly_changes": ["O4–H17", "O10–H17"], "free_energy_at_25_C_kJ_per_mol": {"ωB97M-V": 1.0, "PBE0-D3(BJ)": -0.8, "r²SCAN-D4": -15.3, "LC-ωPBE-D3(BJ)": 8.0, "ωB97M-V in C-PCM": -12.3}, "energy_without_thermal_terms_by_ωB97M-V_kJ_per_mol": -80.8, "centre": "Ga6", "centre's_charge": 1.28, "centre's_neighbours": [{"atoms": "Ga6–N5", "group": "NH₂(Ga), which leaves", "length_ang": 2.0, "bond_order": 0.49, "charge": -0.95, "hydrogen_bonds_accepted": 0}, {"atoms": "Ga6–O7", "group": "OH", "length_ang": 1.882, "bond_order": 0.67, "charge": -0.95, "hydrogen_bonds_accepted": 0, "angle_from_the_leaving_atom": 122}, {"atoms": "Ga6–O8", "group": "OH", "length_ang": 1.942, "bond_order": 0.54, "charge": -0.9, "hydrogen_bonds_accepted": 1, "angle_from_the_leaving_atom": 92}, {"atoms": "Ga6–O9", "group": "OH", "length_ang": 1.966, "bond_order": 0.49, "charge": -0.86, "hydrogen_bonds_accepted": 2, "angle_from_the_leaving_atom": 94}, {"atoms": "Ga6–O10", "group": "OH(O)", "length_ang": 2.088, "bond_order": 0.36, "charge": -0.45, "hydrogen_bonds_accepted": 0, "angle_from_the_leaving_atom": 106}], "other_changing_bonds": [{"atoms": "O4–H17", "length_ang": 1.221, "bond_order": 0.41}, {"atoms": "O10–H17", "length_ang": 1.201, "bond_order": 0.42}]}, {"point": "intermediate 1", "what": "an intermediate with the bond whole, and a new group other than water on the metal", "molecules": "Ga₂H₈NO₇⁻ + 4 H₂O", "free_energy_at_25_C_kJ_per_mol": {"ωB97M-V": -39.1, "PBE0-D3(BJ)": -39.9, "r²SCAN-D4": -42.4, "LC-ωPBE-D3(BJ)": -32.8, "ωB97M-V in C-PCM": -49.1}, "energy_without_thermal_terms_by_ωB97M-V_kJ_per_mol": -129.8, "centre": "Ga6", "centre's_charge": 1.34, "centre's_neighbours": [{"atoms": "Ga6–N5", "group": "NH₂(Ga), which leaves", "length_ang": 1.967, "bond_order": 0.53, "charge": -0.95, "hydrogen_bonds_accepted": 0}, {"atoms": "Ga6–O7", "group": "OH", "length_ang": 1.851, "bond_order": 0.68, "charge": -0.89, "hydrogen_bonds_accepted": 1, "angle_from_the_leaving_atom": 104}, {"atoms": "Ga6–O9", "group": "OH", "length_ang": 1.855, "bond_order": 0.67, "charge": -0.89, "hydrogen_bonds_accepted": 1, "angle_from_the_leaving_atom": 111}, {"atoms": "Ga6–O10", "group": "O(O)", "length_ang": 1.893, "bond_order": 0.57, "charge": -0.54, "hydrogen_bonds_accepted": 1, "angle_from_the_leaving_atom": 111}]}, {"point": "saddle 2", "what": "Between the two ends of its descents, Ga6–N5 breaks.", "unstable_mode_per_cm": "112i", "that_mode_mostly_changes": ["N5–Ga6"], "free_energy_at_25_C_kJ_per_mol": {"ωB97M-V": 30.4, "PBE0-D3(BJ)": 33.7, "r²SCAN-D4": 21.9, "LC-ωPBE-D3(BJ)": 43.1, "ωB97M-V in C-PCM": 11.0}, "energy_without_thermal_terms_by_ωB97M-V_kJ_per_mol": -58.5, "centre": "Ga6", "centre's_charge": 1.32, "centre's_neighbours": [{"atoms": "Ga6–N5", "group": "NH₂(Ga), which leaves", "length_ang": 3.032, "bond_order": 0.11, "charge": -1.0, "hydrogen_bonds_accepted": 1}, {"atoms": "Ga6–O7", "group": "OH₂", "length_ang": 1.941, "bond_order": 0.46, "charge": -0.72, "hydrogen_bonds_accepted": 0, "angle_from_the_leaving_atom": 73}, {"atoms": "Ga6–O8", "group": "OH", "length_ang": 1.833, "bond_order": 0.71, "charge": -0.94, "hydrogen_bonds_accepted": 0, "angle_from_the_leaving_atom": 71}, {"atoms": "Ga6–O9", "group": "OH", "length_ang": 1.87, "bond_order": 0.63, "charge": -0.9, "hydrogen_bonds_accepted": 1, "angle_from_the_leaving_atom": 169}, {"atoms": "Ga6–O11", "group": "O(O)", "length_ang": 1.89, "bond_order": 0.57, "charge": -0.55, "hydrogen_bonds_accepted": 1, "angle_from_the_leaving_atom": 86}]}, {"point": "the products' complex", "molecules": "GaH₄O₅⁻ + GaH₆NO₃ + 3 H₂O", "free_energy_at_25_C_kJ_per_mol": {"ωB97M-V": -43.7, "PBE0-D3(BJ)": -44.3, "r²SCAN-D4": -49.8, "LC-ωPBE-D3(BJ)": -37.9, "ωB97M-V in C-PCM": -60.8}, "energy_without_thermal_terms_by_ωB97M-V_kJ_per_mol": -128.5, "centre": "Ga6", "centre's_charge": 1.33, "centre's_neighbours": [{"atoms": "Ga6–N5", "group": "NH₃(Ga), which leaves", "length_ang": 3.876, "bond_order": 0, "charge": -0.8, "hydrogen_bonds_accepted": 0}, {"atoms": "Ga6–O7", "group": "OH", "length_ang": 1.85, "bond_order": 0.69, "charge": -0.94, "hydrogen_bonds_accepted": 0}, {"atoms": "Ga6–O8", "group": "OH", "length_ang": 1.851, "bond_order": 0.65, "charge": -0.91, "hydrogen_bonds_accepted": 1}, {"atoms": "Ga6–O9", "group": "OH", "length_ang": 1.871, "bond_order": 0.6, "charge": -0.87, "hydrogen_bonds_accepted": 2}, {"atoms": "Ga6–O11", "group": "O(O)", "length_ang": 1.907, "bond_order": 0.54, "charge": -0.56, "hydrogen_bonds_accepted": 1}]}], "barrier": {"at_25_C_kJ_per_mol": {"ωB97M-V": 71.3, "PBE0-D3(BJ)": 77.5, "r²SCAN-D4": 65.9, "LC-ωPBE-D3(BJ)": 80.4, "ωB97M-V in C-PCM": 64.7}, "range_over_the_methods_kJ_per_mol": 15.7, "that_range_as_percent_of_ωB97M-V's_barrier": 22, "by_ωB97M-V_it_runs": "from the reactants' complex to saddle 2", "its_parts_by_ωB97M-V_kJ_per_mol": {"energy_in_a_vacuum": 44.1, "the_continuum": 28.8, "zero_point_energy": -5.1, "thermal_enthalpy": -2.1, "minus_T_times_entropy": 5.6}, "the_same_rise_by_the_structures'_B3LYP-D4_kJ_per_mol": 76.5}, "rates": [{"celsius": 25, "barrier_by_ωB97M-V_kJ_per_mol": 71.3, "log10_of_the_rate_per_second_with_1_mol_per_L_of_etchant": {"ωB97M-V": 0.3, "PBE0-D3(BJ)": -0.8, "r²SCAN-D4": 1.2, "LC-ωPBE-D3(BJ)": -1.3, "ωB97M-V in C-PCM": 1.5}}, {"celsius": 80, "barrier_by_ωB97M-V_kJ_per_mol": 72.0, "log10_of_the_rate_per_second_with_1_mol_per_L_of_etchant": {"ωB97M-V": 2.2, "PBE0-D3(BJ)": 1.3, "r²SCAN-D4": 3.0, "LC-ωPBE-D3(BJ)": 0.9, "ωB97M-V in C-PCM": 3.2}}], "net_reaction": {"about": "That bond's reaction with the neutral reagent, between separate molecules in the continuum with no explicit water, each at 1 mol/L but for water, which is pure. The form of [OH][Ga]([OH])(<-[OH2])[NH][Ga]([OH])([OH])<-[OH2] that is used has NH₂(Ga)(Ga) and OH(Ga) in place of the named form's NH(Ga)(Ga) and OH₂(Ga), since none was found that is clearly lower by ωB97M-V. The form of [NH2][Ga]([OH])([OH])<-[OH2] that is used has NH₃(Ga) and OH(Ga) in place of the named form's NH₂(Ga) and OH₂(Ga), since none was found that is clearly lower by ωB97M-V. Against eight measured equilibria, ωB97M-V's net reactions are 28 kJ/mol (109%) too favourable for the four in which HF replaces a borate's OH, and 6 (47%) off on average for the rest.", "smiles": "OO + [OH][Ga]([OH])(<-[OH2])[NH][Ga]([OH])([OH])<-[OH2] >> O[O][Ga]([OH])([OH])<-[OH2] + [NH2][Ga]([OH])([OH])<-[OH2]", "free_energy_at_25_C_kJ_per_mol": {"ωB97M-V": -2.1, "PBE0-D3(BJ)": 5.5, "r²SCAN-D4": 0.4, "LC-ωPBE-D3(BJ)": 2.0, "CCSD(T)": -5.9, "ωB97M-V in C-PCM": 6.5}, "energy_without_thermal_terms_by_ωB97M-V_kJ_per_mol": 17.2}, "other_saddles_or_held_points": {"about": "These are the structures' own B3LYP-D4 energies, with no thermal terms, above the reactants' complex. None is on the paths above.", "list": [{"between": ["the reactants' complex", "the products' complex"], "is_a_saddle": true, "energy_kJ_per_mol": 103.9, "changing_bonds_ang": ["N–Ga 2.86", "Ga–O 2.02"]}]}, "starts_in_the_search": 10194, "series": ["M(OH)₂(H₂O)–NHM(OH)₂(H₂O), in which what changes is the element M", "Ga(OH)₂(H₂O)–NHGa(OH)₂(H₂O) with each etchant"], "structures_ang": {"the separate cluster": ["O -0.517 -1.581 -1.218", "Ga 0.485 -1.435 0.378", "O -0.716 -1.233 1.777", "O 1.844 -2.663 0.526", "N 1.234 0.393 0.251", "Ga -0.198 1.701 -0.057", "O -0.881 0.864 -1.710", "O -1.450 1.530 1.270", "O 0.253 3.384 -0.599", "H -0.039 -2.058 -1.913", "H -1.351 -1.961 1.838", "H 1.505 -3.556 0.693", "H -1.798 1.090 -1.943", "H 1.934 0.441 -0.496", "H -0.809 -0.175 -1.631", "H -1.407 0.604 1.590", "H 0.181 4.025 0.124", "H 1.729 0.631 1.117"], "the reactants' complex": ["O -1.681 -2.537 -1.081", "Ga -0.330 -1.597 -0.218", "O 1.279 -2.525 -0.144", "O -0.979 -1.083 1.457", "N 0.100 0.098 -1.113", "Ga 0.604 1.622 0.041", "O 2.135 2.483 -0.557", "O 1.005 0.979 1.734", "O -0.915 2.706 -0.042", "O -3.058 1.291 0.399", "O -2.831 0.778 1.728", "O -3.632 -0.649 -1.533", "O 4.019 0.491 -0.892", "O 2.972 -0.922 1.286", "H -1.360 -2.955 -1.894", "H 1.162 -3.422 0.203", "H -1.183 -1.837 2.030", "H -2.247 1.876 0.234", "H 0.864 -0.076 -1.773", "H 1.957 3.015 -1.347", "H 0.327 0.311 1.961", "H -0.857 3.475 0.545", "H -0.702 0.379 -1.687", "H -2.151 0.050 1.588", "H -3.406 0.014 -0.845", "H -2.954 -1.357 -1.417", "H 3.735 -0.071 -0.136", "H 3.388 1.249 -0.848", "H 2.411 -1.579 0.803", "H 2.328 -0.207 1.517"], "saddle 1": ["O -1.006 -1.702 2.892", "Ga -0.775 -1.094 1.169", "O -2.038 -1.843 0.037", "O 0.939 -1.596 0.498", "N -0.836 0.857 0.976", "Ga 0.468 1.679 -0.299", "O 0.548 3.534 -0.607", "O 1.891 1.628 1.021", "O -0.709 1.443 -1.856", "O 1.512 0.082 -1.145", "O 0.962 -0.348 -2.418", "O -0.696 -2.658 -2.242", "O 2.552 -0.526 2.381", "O -3.114 0.212 -1.496", "H -0.309 -1.374 3.480", "H -2.585 -2.512 0.476", "H 1.260 -0.806 -0.376", "H 1.606 -1.408 1.209", "H -1.788 1.122 0.706", "H 1.153 3.945 0.027", "H 2.685 2.074 0.694", "H -0.678 1.269 1.901", "H -0.716 2.245 -2.398", "H 0.191 0.312 -2.473", "H -0.061 -1.914 -2.305", "H -1.218 -2.439 -1.435", "H 3.509 -0.657 2.305", "H 2.356 0.328 1.880", "H -2.834 -0.554 -0.946", "H -2.267 0.700 -1.655"], "intermediate 1": ["O -1.389 -1.797 0.906", "Ga -0.148 -0.653 1.703", "O 0.588 -1.337 3.255", "O -0.814 1.043 2.104", "N 1.180 -0.358 0.284", "Ga 0.956 1.126 -0.988", "O 2.098 2.434 -0.348", "O 1.516 2.590 2.363", "O 1.201 0.537 -2.731", "O -0.847 1.699 -1.064", "O -1.178 2.621 0.010", "O -2.493 -0.448 -1.217", "O -0.658 -1.476 -3.061", "O 0.049 -3.242 -0.988", "H -2.191 -0.976 -0.439", "H 0.675 2.084 2.373", "H -1.384 -1.131 -2.489", "H -0.142 -2.683 -1.775", "H 2.099 -0.249 0.727", "H 1.991 3.274 -0.819", "H 0.821 -2.272 3.155", "H 1.764 2.599 1.408", "H 1.234 -1.231 -0.255", "H -1.135 2.041 0.826", "H -1.482 1.040 2.806", "H -1.967 0.388 -1.140", "H -1.979 -2.220 1.548", "H 0.036 -0.774 -3.006", "H 2.098 0.200 -2.870", "H -0.497 -2.830 -0.279"], "saddle 2": ["O -1.481 3.484 -1.974", "Ga -1.229 2.083 -0.767", "O -1.157 2.698 1.010", "O 0.497 1.433 -1.227", "N -2.405 0.597 -0.705", "Ga -0.700 -1.551 0.589", "O 0.138 -1.089 -1.100", "O -2.410 -2.189 0.415", "O 0.487 -2.917 1.056", "O -1.474 0.485 2.397", "O -0.331 -0.281 1.939", "O 2.923 -1.662 1.039", "O 1.929 0.978 1.108", "O 2.487 -2.220 -1.572", "H -2.398 3.793 -1.963", "H -0.342 3.181 1.207", "H 0.315 -0.084 -1.220", "H -1.347 1.358 1.911", "H -2.690 0.297 -1.640", "H 1.007 -1.555 -1.297", "H -2.904 -1.442 0.034", "H 0.239 -3.322 1.900", "H -3.265 0.833 -0.205", "H 0.828 1.791 -2.064", "H 2.067 -2.145 1.171", "H 2.663 -0.712 1.060", "H 1.111 0.624 1.535", "H 1.594 1.227 0.216", "H 2.838 -2.012 -0.666", "H 3.009 -1.681 -2.185"], "the products' complex": ["O -0.767 -2.043 1.625", "Ga -1.105 -1.911 -0.195", "O -2.014 -0.322 -0.552", "O -1.885 -3.389 -0.985", "N 0.692 -1.801 -1.004", "Ga 1.041 1.940 -0.055", "O 2.018 3.483 -0.357", "O -0.176 1.573 -1.401", "O 0.216 2.115 1.615", "O 2.948 0.303 1.182", "O 2.146 0.387 -0.030", "O 0.877 -0.246 2.820", "O -2.423 1.321 1.613", "O 0.678 -0.031 -3.390", "H -1.585 -2.063 2.144", "H -2.701 -0.434 -1.226", "H -2.781 -3.545 -0.654", "H 2.274 -0.009 1.848", "H 0.643 -1.473 -1.983", "H 2.531 3.424 -1.176", "H -0.861 0.936 -1.086", "H 0.486 2.920 2.080", "H 1.178 -2.702 -0.993", "H 1.287 -1.098 -0.512", "H 0.548 0.631 2.504", "H 0.279 -0.907 2.383", "H -1.505 1.677 1.665", "H -2.375 0.704 0.846", "H 0.380 0.619 -2.694", "H -0.046 -0.058 -4.032"]}, "run_times": ["search by a learned potential (OrbMol-v2) plus a model of solvation (30 atoms): 648 s on 32 vCPUs (Intel Xeon).", "convergence of saddles, with the descents to their ends, by B3LYP-D4 in C-PCM water, in PySCF, 6 runs (30 atoms): 499 to 1,454 s each on 16 vCPUs (AMD EPYC, Intel Xeon).", "relaxation of the lowest candidates by B3LYP-D4 in C-PCM water, in PySCF, 5 runs (30 atoms): 177 to 779 s each on 16 vCPUs (AMD EPYC, Intel Xeon).", "search by a learned potential (OrbMol-v2) plus a model of solvation, 11 runs (11 to 30 atoms): 32 to 1,044 s each on 16 vCPUs (AMD EPYC, Intel Xeon).", "vibrations by B3LYP-D4 in C-PCM water, in PySCF, 7 runs (30 atoms): 836 to 1,590 s each on 32 vCPUs (AMD EPYC, Intel Xeon).", "def2-TZVPD single points in PySCF, in four functionals in SMD water, and in ωB97M-V also in C-PCM and a vacuum, 10 runs (30 atoms): 832 to 1,528 s each on 8 vCPUs (AMD EPYC, Intel Xeon).", "relaxation of the lowest candidates by B3LYP-D4 in C-PCM water, in PySCF (18 atoms): 242 s on 8 vCPUs (Intel Xeon).", "vibrations by B3LYP-D4 in C-PCM water, in PySCF (18 atoms): 504 s on 16 vCPUs (AMD EPYC).", "relaxation of the lowest candidates by B3LYP-D4 in C-PCM water, in PySCF, 5 runs (4 to 12 atoms): 19 to 161 s each on 4 vCPUs (AMD EPYC, Intel Xeon).", "vibrations by B3LYP-D4 in C-PCM water, in PySCF, 5 runs (4 to 12 atoms): 13 to 250 s each on 4 vCPUs (AMD EPYC).", "search by a learned potential (OrbMol-v2) plus a model of solvation, with no result as it stopped with an error: 42 s on 16 vCPUs (Intel Xeon).", "def2-TZVPD single points in PySCF, in four functionals in SMD water, and in ωB97M-V also in C-PCM and a vacuum, 6 runs (4 to 18 atoms): 22 to 418 s each on 4 vCPUs (AMD EPYC, Intel Xeon).", "search by a learned potential (OrbMol-v2) plus a model of solvation (4 atoms): 60 s on 4 vCPUs (AMD EPYC)."]}